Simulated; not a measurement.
{"material": "amorphous Ge₅₀Pb₃₆Al₁₄ oxide", "family": "optical oxide films and glasses", "design": {"base": "Ge", "second": "Al", "second_percent": 14, "third": "Pb", "third_percent": 36, "fourth": null, "fourth_percent": 0}, "nominal_atomic_percent": {"Al": 5.45, "Ge": 19.46, "O": 61.09, "Pb": 14.01}, "method": "One cell of this glass, which learned potentials quenched from the melt and DFT then relaxed. One cell's values scatter about the glass's. Springs kept the hot anions from pairing. So fast a quench leaves more disorder than a real glass has, and the composition may really crystallise or unmix. VASP then calculated the cells in r²SCAN+rVV10 at one k-point, without spin. A cell counts as relaxed if no force is over 0.15 eV/Å. A learned potential proposes how the ions follow a strain or a field, and directions in which it slides are pinned. That can leave one cell's modulus a fifth too high. The moduli are Voigt's averages, an upper bound. Neighbours are counted within 1.32 times the cation's usual distance to its three nearest anions, and their means are over the cations. The mean bond length averages each kind of bond's median. The formation energy is from the elements' crystals and molecules, whose runs had their own cutoff and k-meshes, with no correction. The electrons' responses are plain r²SCAN's. The spectrum is of independent electrons on a finer mesh, with the empty bands raised by HSE06's shift. Tauc's line is fitted where α is 30,000 to 200,000 per cm, and no gap is given where it ends well below the cells' lowest transitions. The index is at 633 nm, from ε∞ in a finite field, with that spectrum's dispersion.", "check_against_measurements": {"summary": "Against measurements on dense films and bulk glasses of oxides and oxynitrides, this method's mean error, and its root-mean-square error in a change, were: density 1% low and 5% (45 cases); Young's modulus 18% low and 21% (29 cases); index 1% high and 3% (34 cases); dielectric constant κ 3% low and 37% (76 cases); Tauc gap 13% low and 23% (31 cases, and 1 with no value). Over amorphous materials of all sorts, they were 1% high and 2% for 50 bond lengths, and 1% high and 13% for 53 coordination numbers. No formation energy or thermal conductivity was compared.", "properties": {"density": {"bar": "met", "least_change_taken_as_resolved": "12%"}, "Young's modulus": {"bar": "missed, with an error in a change of 21% (23% among films), against a bar of 11% and 64% for predicting no change", "least_change_taken_as_resolved": "26%"}, "refractive index": {"bar": "missed, with an error in a change of 4.1% among films, against a bar of 3.5% and 19% for predicting no change", "least_change_taken_as_resolved": "7%"}, "dielectric constant κ": {"bar": "missed, with an error in a change of 37% (45% among films), against a bar of 15% and 90% for predicting no change", "least_change_taken_as_resolved": "57%"}, "Tauc gap": {"bar": "missed, with an error in a change of 23%, against a bar of 9% and 39% for predicting no change", "least_change_taken_as_resolved": "26%"}, "mean bond length": {"bar": "missed, with an error in a change of 2.7% among films, against a bar of 2% and 22% for predicting no change", "least_change_taken_as_resolved": "4%"}, "mean coordination number": {"bar": "missed, with an error in a change of 13% (15% among films), against a bar of 10% and 69% for predicting no change", "least_change_taken_as_resolved": "17%"}}}, "atoms_in_the_cell": {"Al": 6, "Ge": 20, "O": 63, "Pb": 14}, "density_g_per_cm3": 5.745, "youngs_modulus_gpa": 44.021, "mean_coordination": 4.625, "mean_bond_length_angstrom": 2.076, "formation_energy_ev_per_atom": -1.874, "static_dielectric_constant": 12.647, "refractive_index": 1.957, "tauc_gap_ev": 3.952, "bulk_modulus_gpa": 38.71, "shear_modulus_gpa": 16.796, "electronic_dielectric_constant": 3.672, "hse06_gap_between_levels_at_gamma_ev": 4.136, "failures": [], "structure_from_the_learned_potential": {"cubic_cell_side_angstrom": 11.753, "positions_angstrom": {"Al": [[5.895, 2.373, 4.205], [8.418, 4.235, 8.297], [9.951, 6.022, 10.423], [6.03, 6.594, 3.028], [0.056, 8.19, 4.045], [1.078, 5.176, 11.636]], "Ge": [[3.587, 2.226, 0.337], [9.2, 9.204, 2.855], [4.035, 4.239, 2.496], [4.558, 1.945, 8.905], [7.353, 1.169, 8.288], [7.963, 1.864, 1.92], [6.513, 6.483, 8.21], [10.96, 11.658, 1.989], [1.905, 3.222, 9.45], [7.64, 7.416, 0.543], [1.096, 6.052, 6.151], [11.714, 11.202, 8.052], [0.617, 11.026, 4.972], [1.289, 2.91, 2.221], [3.135, 11.01, 8.073], [7.153, 5.072, 5.552], [1.339, 8.107, 1.0], [10.42, 2.544, 3.219], [3.674, 0.04, 4.926], [6.414, 1.374, 11.423]], "O": [[5.096, 7.296, 8.848], [10.501, 7.515, 9.682], [4.163, 0.238, 9.117], [6.043, 6.113, 6.533], [3.925, 3.952, 0.711], [7.17, 2.842, 0.454], [1.196, 4.271, 6.108], [7.78, 11.653, 7.245], [7.47, 0.475, 0.859], [10.114, 2.189, 4.892], [5.35, 3.183, 2.784], [11.648, 9.504, 8.429], [0.083, 6.555, 7.462], [11.12, 5.639, 11.695], [1.947, 6.57, 0.491], [7.19, 1.423, 3.486], [7.897, 10.158, 3.471], [2.81, 6.34, 6.487], [9.75, 4.681, 9.31], [8.749, 7.807, 1.854], [0.458, 6.621, 4.657], [1.753, 4.839, 10.03], [4.544, 1.526, 4.944], [2.637, 2.064, 10.595], [6.472, 6.377, 1.334], [1.067, 3.638, 0.664], [2.51, 3.772, 3.25], [1.934, 0.417, 4.876], [1.073, 9.343, 4.961], [0.199, 7.873, 2.3], [3.12, 9.356, 8.564], [1.603, 0.083, 8.175], [7.018, 8.844, 11.55], [5.588, 8.271, 3.189], [0.403, 2.648, 8.822], [10.038, 10.131, 1.585], [10.098, 8.525, 4.174], [3.874, 10.968, 6.484], [7.084, 0.576, 9.966], [0.133, 1.559, 2.605], [3.275, 3.025, 8.255], [8.556, 2.472, 8.446], [9.564, 0.961, 2.405], [11.61, 3.894, 3.077], [2.586, 9.233, 1.552], [4.161, 10.642, 3.741], [11.301, 11.447, 6.33], [5.861, 1.988, 7.751], [6.409, 3.523, 5.403], [2.524, 1.618, 1.603], [4.429, 5.795, 3.135], [5.293, 2.593, 10.369], [11.751, 11.671, 0.433], [6.914, 4.927, 8.902], [9.032, 3.312, 2.329], [0.731, 9.047, 11.37], [11.274, 11.031, 3.621], [8.409, 6.23, 11.278], [7.706, 7.742, 8.453], [7.292, 5.926, 4.061], [8.55, 4.891, 6.635], [10.628, 0.177, 9.18], [4.824, 0.945, 0.431]], "Pb": [[9.994, 7.973, 7.496], [3.419, 8.446, 3.577], [6.031, 10.334, 2.187], [1.174, 7.665, 9.299], [6.361, 9.343, 9.476], [10.417, 2.213, 10.189], [10.964, 3.38, 6.692], [6.125, 4.752, 11.289], [2.16, 11.066, 0.115], [10.374, 9.861, 10.852], [10.344, 5.724, 2.192], [4.166, 8.105, 6.872], [3.468, 4.042, 5.947], [8.756, 0.11, 5.101]]}}, "structure_relaxed_by_dft": {"cubic_cell_side_angstrom": 11.688, "positions_angstrom": {"Al": [[5.891, 2.367, 4.193], [8.364, 4.19, 8.267], [9.891, 5.964, 10.386], [6.039, 6.593, 3.033], [0.072, 8.178, 4.03], [1.065, 5.151, 11.598]], "Ge": [[3.572, 2.219, 0.381], [9.173, 9.175, 2.803], [4.049, 4.238, 2.502], [4.523, 1.921, 8.861], [7.302, 1.121, 8.217], [7.923, 1.862, 1.918], [6.463, 6.456, 8.172], [10.928, 11.617, 1.926], [1.87, 3.184, 9.42], [7.587, 7.393, 0.527], [1.073, 5.969, 6.097], [11.609, 11.136, 7.993], [0.624, 10.994, 4.928], [1.293, 2.901, 2.26], [3.095, 10.941, 8.049], [7.163, 5.077, 5.523], [1.345, 8.088, 0.974], [10.356, 2.519, 3.244], [3.651, 0.079, 4.897], [6.396, 1.367, 11.345]], "O": [[5.035, 7.256, 8.804], [10.428, 7.441, 9.606], [4.148, 0.207, 9.099], [6.023, 6.113, 6.475], [3.906, 3.961, 0.714], [7.174, 2.838, 0.432], [1.217, 4.192, 6.06], [7.702, 11.498, 7.202], [7.434, 0.461, 0.857], [10.029, 2.138, 4.907], [5.355, 3.154, 2.754], [11.553, 9.425, 8.319], [0.013, 6.411, 7.404], [11.051, 5.635, 11.678], [1.962, 6.539, 0.492], [7.155, 1.384, 3.485], [7.85, 10.117, 3.399], [2.769, 6.315, 6.483], [9.682, 4.6, 9.311], [8.732, 7.759, 1.815], [0.456, 6.585, 4.606], [1.713, 4.813, 9.98], [4.519, 1.569, 4.946], [2.653, 2.041, 10.552], [6.414, 6.363, 1.328], [1.062, 3.612, 0.686], [2.527, 3.781, 3.271], [1.915, 0.482, 4.851], [1.09, 9.303, 4.988], [0.214, 7.877, 2.288], [3.086, 9.285, 8.542], [1.563, 0.087, 8.187], [6.974, 8.842, 11.492], [5.585, 8.262, 3.181], [0.365, 2.57, 8.831], [10.0, 10.089, 1.515], [10.041, 8.485, 4.15], [3.825, 10.914, 6.45], [7.06, 0.534, 9.901], [0.142, 1.537, 2.621], [3.233, 2.993, 8.21], [8.497, 2.427, 8.367], [9.52, 0.965, 2.375], [11.561, 3.87, 3.123], [2.602, 9.224, 1.493], [4.139, 10.629, 3.7], [11.225, 11.437, 6.27], [5.806, 1.939, 7.674], [6.413, 3.529, 5.373], [2.525, 1.608, 1.653], [4.461, 5.77, 3.197], [5.304, 2.587, 10.296], [11.674, 0.003, 0.34], [6.844, 4.873, 8.83], [8.965, 3.324, 2.38], [0.712, 9.001, 11.266], [11.279, 10.898, 3.526], [8.325, 6.204, 11.178], [7.658, 7.714, 8.425], [7.34, 5.941, 4.035], [8.547, 4.9, 6.628], [10.483, 0.147, 9.105], [4.81, 0.939, 0.433]], "Pb": [[9.897, 7.863, 7.394], [3.41, 8.428, 3.533], [5.987, 10.315, 2.108], [1.155, 7.584, 9.214], [6.295, 9.339, 9.412], [10.312, 2.128, 10.215], [10.919, 3.321, 6.711], [6.08, 4.748, 11.214], [2.133, 11.022, 11.685], [10.251, 9.742, 10.725], [10.291, 5.706, 2.268], [4.128, 8.074, 6.814], [3.508, 4.026, 5.918], [8.694, 0.054, 5.076]]}}, "run_times": ["melt and quench on the learned potential PET-MAD-S 1.6 (with VASP's single points, to correct its pressure), 6 runs (98 to 103 atoms): 6,517 to 15,951 s each on 4 vCPUs (AMD EPYC).", "r²SCAN+rVV10 relaxation in VASP, 6 runs (98 to 103 atoms): 1,005 to 1,783 s each on 16 vCPUs (AMD EPYC, Intel Xeon).", "r²SCAN response to a field in VASP, 3 runs (98 to 103 atoms): 1,963 to 3,987 s each on 16 vCPUs (AMD EPYC, Intel Xeon).", "r²SCAN response to a field in VASP (again, by damped steps, as the Born charges had missed their sum rule), 3 runs (98 to 103 atoms): 3,529 to 5,117 s each on 16 vCPUs (AMD EPYC).", "r²SCAN+rVV10 force constants in VASP, 3 runs (98 to 103 atoms): 1,251 to 1,649 s each on 16 vCPUs (AMD EPYC).", "r²SCAN+rVV10 elastic constants in VASP, 6 runs (98 to 103 atoms): 1,840 to 2,846 s each on 16 vCPUs (AMD EPYC, Intel Xeon).", "HSE06 levels in VASP, 4 runs (98 to 103 atoms): 379 to 516 s each on 16 vCPUs (AMD EPYC, Intel Xeon).", "r²SCAN optical spectrum in VASP, 4 runs (98 to 103 atoms): 1,086 to 1,592 s each on 16 vCPUs (AMD EPYC, Intel Xeon).", "r²SCAN response to a field in VASP, with no result: 11,146 s on 16 vCPUs (AMD EPYC)."]}